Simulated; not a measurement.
{"fragment": "Ir(CH2CHCH2)(CO)3", "formula": "IrC6H5O3", "face": "IrAl(110)", "about": "Part of a network of reactions for the thermal atomic layer deposition of IrAl on itself. The slab was cut from the crystal at rev-vdW-DF2's lattice (a = 3.006 Å), and is 6.5 Å thick, with its lowest 50% of atoms held and Al and Ir outermost. In rev-vdW-DF2 it had the lowest surface energy, by only 1 to 3%, of 8 endings of 5 low-index faces that aren't polar, each in its smallest cell, at chemical potentials midway between those of the film's equilibria with its two neighbouring solids. In rev-vdW-DF2's tests of this slab with Cl, CO and an adatom, a finer k-mesh than the energies' moved an energy of adsorption by up to 0.04 eV (2.2%), a wider cell (where the site was the same) by 0.02 eV (1.0%), and more held layers by 0.08 eV (4.1%), where the percentages are of those energies' mean size.", "method": "Plane-wave PAW DFT. rev-vdW-DF2 made the structures and vibrations, from starts that learned potentials proposed, and r²SCAN+rVV10, optB88-vdW and RPBE are single points on those structures. optB88-vdW is close kin to rev-vdW-DF2, so their agreement shows little, and RPBE has no dispersion, so it binds large fragments too weakly. A star marks what is adsorbed. Each fragment is alone in its cell on a clean face, where a film that grows is crowded and rough. Energies are electronic, with no zero-point energy unless they say so. The slab is Al56Ir56, with its lowest 56 atoms held, in a cell of 1.79 nm² by 25 Å, with a dipole correction. Its k-mesh is 2×2 shifted for structures and 2×2 shifted for energies, which are extrapolated from a Gaussian smearing of 0.2 eV. Each energy had a search for lower electronic states. rev-vdW-DF2's also tested for a magnet, and the other methods have spin only where it found one. Free molecules and solids were relaxed in rev-vdW-DF2 too, in cells and meshes of their own, and each method has one cutoff for them and the slab. Atoms count as bonded within 1.22 times the sum of their covalent radii plus 0.1 Å, and hollows of different stacking aren't told apart. Wavenumbers are with the slab held still, so by the reduced mass the stretch of a bond to one of its atoms is too low, by up to about half where that atom is much the lighter.", "search": "The learned potential PET-MAD relaxed 112 starts, which were made by bringing the free molecule down onto the face, and as that could put its centre on the slab, 72 more that were docked. It then tried 96 changes to the lowest. Another learned potential relaxed 144 more starts. DFT relaxed 3 of the proposed structures.", "known_errors": ["Against 9 binding energies of H, O and small molecules on Ru, Rh and Ir, derived from measurements, the mean absolute error was 0.33 eV (29% of the mean size) in rev-vdW-DF2, 0.49 (43%) in r²SCAN+rVV10, 0.33 (29%) in optB88-vdW and 0.29 (25%) in RPBE. In rev-vdW-DF2, all of them were too strong. RPBE's error is mostly that of NH₃ and two alkanes, which it binds too weakly or not at all. In rev-vdW-DF2, 7 differences between them of over 0.2 eV (0.61 on average) were 25% off, and 100% had the right sign. So rev-vdW-DF2 missed our pass mark (0.2 eV and 25%, with differences under 50% off and 85% right in sign). Trends between faces are barely tested. No measured case had a halogen, a precursor or a large ligand, or was on Mo or a compound.", "In all 26 whole reactions that were checked against tabulated enthalpies (of metal halides, carbonyls and RuO₄), all four methods put the way from the gaseous precursor to the film too far uphill, by a mean 1.6 to 1.9 eV a molecule (47% to 57% of the mean size). Their spread doesn't show this error, and how it's shared among the steps is unknown.", "A random 75 early fragments were searched again, about three times as hard and from another seed. In rev-vdW-DF2 that found a state over 0.1 eV lower (3% of a mean formation energy) in 6 of them, by at most 0.8 eV. The larger ones among them had had about 50 to 65 starts on PET-MAD, where later ones have 112."], "first_starts_that_became_something_else_on_PET-MAD": {"Ir(CH2CHCH2)(CO)2* + CO*": 5, "Ir(CH2CHCH2)(CO)* + 2 CO*": 4}, "adsorption_energy_eV": {"reaction": "Ir(CH2CHCH2)(CO)3(g) → Ir(CH2CHCH2)(CO)3*", "rev-vdW-DF2": -3.61, "r²SCAN+rVV10": -4.06, "optB88-vdW": -3.5, "RPBE": -1.69, "range": "2.37 eV, 74% of their mean size (0.56 eV without RPBE)", "signs": "agree"}, "formation_energy_eV": {"reaction": "Ir(solid) + 6 CH4(g) + 3 H2O(g) → Ir(CH2CHCH2)(CO)3* + 12.5 H2(g)", "rev-vdW-DF2": 6.1, "r²SCAN+rVV10": 6.83, "optB88-vdW": 5.88, "RPBE": 8.23, "range": "2.35 eV, 35% of their mean size (0.95 eV without RPBE)", "signs": "agree"}, "desorption": {"about": "Whole, by detailed balance with an ideal gas, assuming that every collision sticks with no barrier, on 15 sites a nm². It may react sooner. The adsorbate's atoms vibrate harmonically on a rigid slab, with imaginary modes and those under 50 cm⁻¹ raised to that, which understates the entropy of what is loosely bound.", "°C": [200, 300, 400], "rev-vdW-DF2_zero_point_change_on_adsorbing_eV": 0.01, "free_energy_of_adsorption_at_10_Pa_eV": {"rev-vdW-DF2": [-2.02, -1.7, -1.37], "r²SCAN+rVV10": [-2.47, -2.15, -1.83], "optB88-vdW": [-1.91, -1.59, -1.26], "RPBE": [-0.1, 0.22, 0.55]}, "log10_rate_constant_per_s": {"rev-vdW-DF2": [-17.9, -11.3, -6.7], "r²SCAN+rVV10": [-22.7, -15.3, -10.1], "optB88-vdW": [-16.7, -10.3, -5.9], "RPBE": [2.6, 5.6, 7.7], "range": [25.3, 20.9, 17.8], "range_without_RPBE": [6.0, 5.0, 4.2]}}, "in_rev-vdW-DF2": {"bonded": "Ir to 2 Al and 2 Ir; C to 1 Ir (×3)", "bonds_to_the_slab_Å": {"Ir1–Al(s)": [2.54, 2.56], "Ir1–Ir(s)": [2.86, 2.9], "C2–Ir(s)": [2.2], "C12–Ir(s)": [2.03], "C14–Ir(s)": [2.01]}, "own_bonds_Å": {"Ir1–C5": 2.33, "C2–C5": 1.51, "Ir1–C7": 2.21, "C5–C7": 1.42, "Ir1–C10": 1.92, "C10–O11": 1.15, "Ir1–C12": 2.14, "C12–O13": 1.18, "Ir1–C14": 2.16, "C14–O15": 1.18}, "bader_charge_e": -1.28, "bader_charges_e": {"Ir1": -0.27, "C2": -0.14, "C5": -0.17, "C7": -0.1, "C10": 0.95, "O11": -1.1, "C12": 0.8, "O13": -1.11, "C14": 0.8, "O15": -1.11}, "work_function_eV": {"clean": 5.18, "with_it": 5.21}, "d_band_centre_of_the_bonded_atoms_when_clean_eV": -1.7, "largest_move_of_a_slab_atom_Å": 0.18, "wavenumbers_cm-1": "49 66 71 75 81 99 136 137 175 217 221 229 281 325 370 386 402 436 441 457 466 490 517 520 542 703 810 879 947 972 1012 1067 1168 1202 1355 1402 1454 1785 1804 2003 2924 2936 3005 3032 3119", "poses_and_their_eV_above_it_on_the_structures_mesh": [["Ir to 2 Al and 2 Ir; C to 1 Ir (×3)", 0.0], ["Ir to 2 Al and 2 Ir; C to 1 Ir (×3); C to 1 Al", 0.62]], "structure_Å": "Ir1 0.00 0.00 1.85; C2 1.51 2.96 2.01; H3 0.61 3.39 2.47; H4 2.38 3.52 2.41; C5 1.67 1.52 2.43; H6 2.65 1.07 2.20; C7 1.01 0.96 3.56; H8 0.30 1.57 4.12; H9 1.51 0.18 4.14; C10 -1.24 -1.03 2.89; O11 -1.95 -1.63 3.57; C12 1.44 -1.57 1.96; O13 2.05 -2.02 2.87; C14 -1.33 1.70 1.93; O15 -1.82 2.26 2.85; Al(s) 1.37 0.93 -0.10; Al(s) -1.31 -0.98 -0.09; Ir(s) -1.23 1.73 -0.07; Ir(s) 1.30 -1.75 -0.06; Ir(s) 1.28 3.50 -0.11"}, "doubts": ["Some of these results are doubtful; see the notes after them."], "notes_on_the_results": {"doubts": ["In DFT 1 of its 3 starts didn't stay whole, and the lowest of those became Ir(CH2CHCH2)(CO)2* + CO*, so this minimum may be a high and short-lived one, whose energy is no guide to how strongly the face binds it."]}, "run_times": ["a search for a fragment's poses with the learned potential PET-MAD (127 atoms): 1,617 s on 16 vCPUs (Intel Xeon).", "relaxations with a learned potential, and not DFT (127 atoms): 36 s on one shared H100.", "rev-vdW-DF2 relaxation of a slab, 4 runs (112 to 127 atoms): 81 to 574 s each on 16 vCPUs (AMD EPYC, Intel Xeon).", "rev-vdW-DF2 single point on a slab, with a search for lower electronic states, 3 runs (112 to 127 atoms): 57 to 776 s each on 16 vCPUs (AMD EPYC, Intel Xeon).", "r²SCAN+rVV10 single point on a slab, with a search for lower electronic states, 2 runs (112 to 127 atoms): 173 to 245 s each on 16 vCPUs (AMD EPYC).", "optB88-vdW single point on a slab, with a search for lower electronic states, 2 runs (112 to 127 atoms): 75 to 118 s each on 16 vCPUs (AMD EPYC, Intel Xeon).", "RPBE single point on a slab, with a search for lower electronic states, 2 runs (112 to 127 atoms): 50 to 63 s each on 16 vCPUs (AMD EPYC, Intel Xeon).", "rev-vdW-DF2 force constants of an adsorbate by finite differences in the DFT code, 3 runs (127 atoms): 751 to 817 s each on 16 vCPUs (AMD EPYC)."]}